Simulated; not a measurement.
{"formula": "CoIn2TeO8", "space_group": "Cmmm", "property": "altermagnetism and spin splitting", "method": {"name": "r²SCAN+U (U = 2.3 eV on Co)", "program": "dft", "known_error": "Its classing of a given order agreed with a second analysis for all 137 antiferromagnets in our tests, so it is as sure as the calculated order and structure."}, "notes": ["These values belong to the calculated collinear order, which may well not be the real one, and another order would have others.", "In the calculated order, spins are opposed in all of the Co–Co pairs at 4.72 Å and in none at 6.33 Å. The real crystal's pattern can be another.", "The values leave out spin–orbit coupling.", "The remaining notes are on the crystal's structure and ground state.", "r²SCAN+U can choose the wrong magnetic order, or give one to a crystal that really has none."], "caution": "The crystal's structure or ground state is in some doubt; see the notes after the results.", "structure": {"cell": {"a": 6.502, "b": 6.831, "c": 6.328}, "sites": [["Co", "2a", 0, 0, 0], ["In", "4l", 0, 0.5, 0.2456], ["Te", "2d", 0, 0, 0.5], ["O", "4g", 0.2763, 0, 0], ["O", "4h", 0.2918, 0, 0.5], ["O", "8n", 0, 0.1821, 0.2625]], "relaxed_in": "r²SCAN+U (U = 2.3 eV on Co)", "starting_structure": "a guess, made by putting other elements into a known structure and scaling its cell"}, "values": {"is_altermagnet": false, "largest_spin_moment_within_a_sphere_μB": 2.45}, "ground_state": {"method": "r²SCAN+U", "program": "dft", "energy_above_hull_meV_per_atom": 147, "magnetic_order": "antiferromagnetic", "kind_of_order_is_decided_in_this_method": false}, "notes_on_the_results": {"notes": ["It isn't an altermagnet, since a translation takes one spin's atoms to the other's, which makes the two spins' bands the same at every k-point. None of the orders that were searched is one.", "The remaining notes are on the crystal's structure and ground state.", "The magnetic order is undecided, since the lowest states are too close to rank with confidence.", "The crystal comes out as a metal with its U, which suits insulators: a U favours moments, and an order of charges or orbitals that would open a gap can be missed."]}}